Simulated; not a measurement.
{"formula": "NaBaNpBr6", "space_group": "P-31c", "property": "orbital make-up of the electronic states", "method": {"name": "r²SCAN+U (U = 1 eV on Np), with Löwdin's projections of the states", "program": "dft", "known_error": "We haven't tested it with a U on an f shell, and without a U another choice of orbitals often changes a share by 10 to 60% of itself, and typically moves a centre by 0.1 eV, or by 0.3 for an early metal's d and 0.7 for a metal's p."}, "notes": ["The DFT code projects the states on free atoms' orbitals, made orthogonal by Löwdin's method, and our own script averages over energy, so counts and shares are approximate.", "A shell's centre is the mean energy of the middle 80% of its filled states, over all its element's atoms, and its marks are the means around their 10% and 90% points. Its count includes its share of the bonds, so a formally empty shell has one too.", "Energies are from the valence-band top, and states are counted down to −12 eV, or −17 for Ba 5p, Np 6d and Br 4p. A shell may have gaps between its marks, so its centre is a mean and needn't be a level. Weight in a distant band can pull a mark far out, and the centre too.", "The U lowers the filled states of the shell that it acts on and raises the empty ones, so these figures depend on its size.", "In reality the 5f states of Np are much changed by spin–orbit coupling and by correlation, which are left out, so their figures are only a rough guide.", "The shares of the highest filled and the lowest empty state are means over any states that are degenerate with them. Those within 0.3 eV can differ, since a flatter band nearby can outweigh that state.", "The rest of the states lies in shells that aren't named, such as most elements' outer s, or in no orbital, as between the atoms. Most metals' empty p shells aren't projected on, so their neighbours' counts and shares take in part of that weight.", "The empty d shell of Ba is projected on for the shares, and not for the counts.", "The d shells of Ba and Np are wide enough to take in part of the neighbours' states, so their weight in the filled states can be too high.", "These states are calculated without spin–orbit coupling, which would split Ba 5p and Br 4p.", "The remaining notes are on the crystal's structure and ground state.", "The ground state's moments on neptunium are the spins alone, without the orbital moments that spin–orbit coupling brings. The real moments on neptunium, and their order, may be quite different, or they may vanish.", "r²SCAN+U can choose the wrong magnetic order, or give one to a crystal that really has none."], "caution": "The crystal's structure or ground state is in some doubt; see the notes after the results.", "structure": {"cell": {"a": 7.474, "c": 14.063}, "sites": [["Na", "2c", "1/3", "2/3", 0.25], ["Ba", "2b", 0, 0, 0], ["Np", "2d", "2/3", "1/3", 0.25], ["Br", "12i", 0.0053, 0.3604, 0.6302]], "relaxed_in": "r²SCAN+U (U = 1 eV on Np)", "starting_structure": "a calculated one from the Alexandria database"}, "values": {"filled_shells": {"Ba 5p": {"electrons_per_atom": 6.0, "centre_eV": -12.65, "lower_mark_eV": -13.2, "upper_mark_eV": -12.6}, "Np 6d": {"electrons_per_atom": 1.7, "centre_eV": null, "lower_mark_eV": null, "upper_mark_eV": -2.3}, "Np 5f": {"electrons_per_atom": 4.2, "centre_eV": -0.34, "lower_mark_eV": -1.9, "upper_mark_eV": 0.0}, "Br 4p": {"electrons_per_atom": 5.6, "centre_eV": -2.37, "lower_mark_eV": -3.3, "upper_mark_eV": -1.7}}, "shares_within_0.3_eV_of_the_valence_band_top_percent": {"Np 5f": 87, "Br 4p": 12, "the rest": 1}, "shares_within_0.3_eV_of_the_conduction_band_bottom_percent": {"Np 5f": 95, "Br 4p": 2, "Ba 5d": 1, "the rest": 1}, "shares_of_the_highest_filled_state_percent": {"Np 5f": 81, "Br 4p": 18, "the rest": 1}, "shares_of_the_lowest_empty_state_percent": {"Np 5f": 95, "Ba 5d": 3, "Br 4p": 1, "the rest": 1}, "other_spins_edge_below_the_valence_band_top_eV": 1.54, "other_spins_edge_above_the_conduction_band_bottom_eV": 0.78, "top_and_bottom_have_opposite_spins": false}, "ground_state": {"method": "r²SCAN+U", "program": "dft", "energy_above_hull_meV_per_atom": 44, "magnetic_order": "ferromagnetic", "kind_of_order_is_decided_in_this_method": false}, "notes_on_the_results": {"notes": ["Part of Np 6d lies far down, among the s bands, which pull its lower mark down to −14.6 eV, and can pull its centre too, which comes out at −4.46 eV, so neither is given as a value.", "The highest energy at which Ba 5p holds most of the states is −12.57 eV, and the next band begins 8.85 eV above that.", "The remaining notes are on the crystal's structure and ground state.", "The magnetic order is undecided, since the lowest states are too close to rank with confidence. The spins lie 7.5 Å or more apart and hardly couple, so they would be paramagnetic at all but the lowest temperatures.", "The gap depends on the order: in r²SCAN+U and on the same k-points, another state, with opposed spins and no net moment, has a gap that is 0.06 eV wider.", "The electrons with a U may settle in several states, and this is the lowest that a search found in this cell."]}, "run_times": {"this_property": ["r²SCAN+U single point with density of states, 2 runs (18 atoms, 48 k-points, 324-point k-mesh for the density of states, spin-polarised): 72 s to 1.8 min each on 16 vCPUs (Intel Xeon).", "Of these, the runs added for the analysis of the shells (methods run: r²SCAN+U) used 29 vCPU-minutes.", "Of these, the runs added for the analysis of the band edges (methods run: r²SCAN+U) used 19 vCPU-minutes.", "A calculation may also rest on runs that weren't added for it."]}}